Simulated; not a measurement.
{"material": "amorphous SiO₂/largely crystalline HfO₂ with an oxide layer of 75% Mg and 25% Ga", "family": "dipole layers between amorphous silica and largely crystalline hafnia", "design": {"dopant": "Ga", "codopant": "Mg", "share": 75}, "added_cations_1e14_per_cm2": {"Ga": 1.81, "Mg": 5.44}, "method": "Learned potentials made this structure. NEP89 quenched the two films, and PET-MAD relaxed them, and then, with every mass set to 25 u, melted the middle of the stack at 5000 K, held it at 3200 K for 4.5 ps, cooled it to 1400 K in 9 ps and then to 100 K, and relaxed it. r²SCAN at 500 eV (PAW, Γ point, dipole correction) then relaxed it for up to 12 steps, towards 0.12 eV/Å. Atoms tagged 0 stayed where the potentials put them, and those tagged 2 moved as one body. The undoped stacks' and crystalline oxides' values were calculated beforehand in the DFT code, with the same PAW files. A threshold shift is the vacuum step of a blank, which is the same stack with a layer of HfO₂, less this stack's.", "check_against_measurements": "This method missed its check: for six elements, differences between mean shifts were 0.32 V off, where 0.25 was allowed and predicting no change gives 0.44. That supports a large change's direction, and not its size. The other quantities are unchecked. No measured shift was compared for Ga.", "limits": "There is no silicon channel, gate metal or fixed charge, and the layer was put at the interface by hand. The potentials have no explicit long-range electrostatics. PET-MAD's energies favour large dipoles more than r²SCAN's do, so it probably exaggerates differences between layers. The slab's free faces can set its gap. The melt's height is fixed by an assumed volume for each oxide, which the added thickness mostly repeats.", "note": "This is one small glass. Its step scatters from glass to glass by 0.6 to 1.2 V, depending on the layer, so only the mean of many is a prediction. A state's shares are as the DFT code divides it among the atoms, and another division would give other shares.", "zero_of_the_shifts": "The blank only adds HfO₂ to HfO₂, which should shift nothing, yet its vacuum step lies 0.26 ± 0.05 V from that of the stack with no layer, for an unknown cause. So the zero of these shifts is unsure by about that much, and those from the blank were mostly more negative than the measured ones. This layer's mean shift is negative from the blank and positive from the stack with no layer, so the calculation doesn't show which way it moves a threshold.", "threshold_shift_of_all_cells_V": {"mean": -0.257, "standard_error": 0.077, "cells": 128, "mean_from_the_stack_with_no_layer": 0.007}, "r2SCAN": {"vacuum_step_hafnia_less_silica_eV": -2.619, "slab_gap_eV": 2.833, "highest_filled_state_shares": {"Si": 0.04, "O": 0.95, "Hf": 0.0, "Mg": 0.01, "Ga": 0.0}, "lowest_empty_state_shares": {"Si": 0.0, "O": 0.4, "Hf": 0.6, "Mg": 0.0, "Ga": 0.0}, "threshold_shift_V": 1.998, "largest_force_left_eV_per_angstrom": 0.043, "dopants": {"Ga": {"effective_coordination_number": 3.94, "oxygen_bond_angstrom": 1.869, "share_of_its_oxygens_on_Si": 0.88, "share_of_its_oxygens_on_Hf": 0.12}, "Mg": {"effective_coordination_number": 3.86, "oxygen_bond_angstrom": 2.003, "share_of_its_oxygens_on_Si": 0.64, "share_of_its_oxygens_on_Hf": 0.55}}, "Si_O_Si_bridges": 40, "oxygens_on_one_Si": 17, "O_O_bonds": 0}, "structure_from_the_learned_potentials": {"cell_angstrom": [10.5, 10.5, 29.0], "elements": "Si O O Si Si O O O O Si O O O Si O Si O Si O O O O Si O Si Si Si Si O O Si O O O Si Si Si Si O O O O Si O O O Si O O O O O O O O Si O O O O O O O O O Si O Si O Si O Si O O O Hf O O Hf O Hf Hf Hf O O Hf Hf O Hf O O O Hf O Hf O O O O O Hf Hf O O Hf O Hf O O O O O O Hf Hf O O Hf O O O O O Hf O Hf O O O Hf O Hf O O O Hf Hf O O Hf O O O O Mg O Mg O O O Mg O O O Ga Mg Mg Mg O O Ga", "tags": "01111010111010101101110001110011001101001000010100111111110111100010000121221121212121122221121111212221221111211112212212112222221221121211212111111111111111111", "positions_angstrom": [[6.169, 8.598, 8.858], [1.734, 0.109, 12.468], [9.69, 3.065, 10.227], [0.033, 10.193, 15.165], [6.288, 8.548, 14.432], [3.147, 6.063, 7.099], [10.411, 5.808, 10.939], [7.966, 6.501, 6.355], [5.64, 8.091, 10.265], [8.861, 8.685, 13.178], [4.127, 5.674, 18.667], [3.481, 0.656, 8.518], [6.97, 5.584, 11.094], [1.668, 5.991, 7.789], [5.557, 8.57, 12.976], [1.436, 3.488, 6.489], [2.69, 8.399, 13.679], [2.1, 1.579, 13.168], [7.749, 8.847, 9.049], [2.255, 5.075, 13.582], [4.991, 1.386, 10.508], [1.484, 7.772, 11.655], [9.06, 3.06, 6.835], [9.16, 4.525, 7.48], [2.323, 1.757, 8.706], [10.25, 2.906, 14.625], [5.632, 5.233, 11.816], [0.661, 7.129, 10.334], [2.502, 4.258, 5.476], [5.231, 5.897, 5.698], [8.944, 9.295, 10.081], [9.066, 3.266, 15.875], [0.892, 1.212, 9.228], [1.892, 6.64, 9.268], [4.839, 8.179, 11.607], [1.592, 5.132, 15.078], [6.396, 6.218, 6.842], [2.229, 9.102, 12.273], [6.425, 4.864, 7.78], [9.197, 1.808, 7.868], [8.878, 7.091, 13.334], [5.918, 7.503, 7.698], [6.14, 3.351, 7.203], [2.119, 2.193, 7.154], [5.834, 2.175, 8.272], [2.949, 2.888, 9.704], [3.899, 4.96, 6.126], [3.59, 9.15, 11.364], [10.445, 3.09, 5.895], [4.702, 3.563, 6.454], [6.629, 7.019, 14.908], [3.195, 2.3, 12.222], [1.004, 3.659, 15.37], [9.545, 4.12, 13.59], [4.409, 6.554, 11.85], [4.021, 2.645, 10.913], [4.833, 4.012, 11.141], [9.126, 0.398, 9.983], [7.493, 2.953, 6.32], [5.716, 5.001, 13.431], [8.512, 9.025, 11.643], [10.381, 8.524, 9.929], [8.908, 5.996, 16.253], [9.209, 6.753, 8.686], [0.376, 6.528, 6.868], [5.028, 0.92, 8.937], [10.248, 9.343, 13.772], [9.854, 1.72, 9.351], [5.696, 10.062, 8.437], [9.309, 6.097, 7.238], [1.32, 4.409, 7.849], [5.518, 5.826, 14.824], [7.301, 10.052, 21.706], [9.046, 8.688, 19.863], [2.048, 2.317, 23.471], [5.552, 3.688, 21.996], [5.547, 3.354, 19.812], [3.332, 8.407, 17.571], [3.803, 6.272, 23.099], [2.043, 8.765, 19.841], [2.051, 3.687, 21.998], [5.788, 10.409, 17.289], [9.051, 8.938, 21.999], [5.642, 0.819, 19.232], [5.554, 5.126, 23.522], [7.39, 2.031, 19.415], [0.26, 7.36, 19.512], [7.3, 7.526, 21.515], [0.303, 6.273, 23.099], [0.298, 7.525, 21.514], [9.051, 7.568, 23.472], [5.486, 8.267, 19.798], [1.945, 9.978, 17.972], [5.553, 10.377, 23.522], [2.272, 4.614, 18.208], [3.716, 0.521, 17.55], [1.845, 6.205, 19.345], [9.0, 3.434, 19.786], [2.048, 7.567, 23.474], [9.403, 9.517, 16.143], [2.05, 8.937, 22.0], [7.303, 6.273, 23.098], [3.796, 7.525, 21.515], [0.264, 0.739, 17.854], [0.301, 1.024, 23.096], [0.301, 10.051, 21.708], [0.294, 2.15, 19.38], [9.291, 6.208, 18.959], [2.084, 0.907, 19.514], [0.305, 8.496, 17.902], [0.297, 2.275, 21.512], [4.146, 6.696, 14.802], [2.445, 5.42, 16.411], [8.954, 4.579, 17.677], [7.34, 7.502, 19.331], [9.051, 10.376, 23.522], [3.795, 2.275, 21.513], [5.548, 4.462, 17.979], [0.303, 4.802, 21.709], [2.052, 10.376, 23.523], [0.356, 3.813, 18.053], [5.549, 2.318, 23.468], [2.145, 3.374, 19.88], [3.649, 7.498, 19.32], [2.054, 5.125, 23.524], [3.802, 1.024, 23.097], [9.048, 2.318, 23.468], [3.802, 4.802, 21.709], [5.549, 7.568, 23.47], [9.052, 3.689, 21.996], [7.296, 3.333, 17.793], [7.302, 1.025, 23.095], [3.801, 10.051, 21.709], [7.672, 0.842, 17.578], [5.603, 4.745, 16.004], [5.551, 8.939, 21.998], [3.85, 1.875, 19.375], [7.297, 2.277, 21.512], [6.885, 5.832, 18.431], [9.105, 9.997, 18.145], [9.052, 5.127, 23.522], [9.074, 0.901, 19.706], [7.302, 4.804, 21.706], [5.338, 9.23, 15.577], [10.104, 7.623, 16.235], [7.286, 8.876, 17.891], [3.379, 8.529, 15.542], [2.736, 1.442, 14.607], [5.727, 1.464, 16.071], [3.761, 3.162, 17.732], [3.831, 1.921, 16.028], [0.727, 2.499, 13.098], [0.538, 6.381, 14.987], [1.482, 9.753, 15.85], [3.071, 6.621, 13.254], [0.033, 3.922, 11.775], [7.506, 2.196, 16.129], [8.611, 5.502, 10.048], [10.162, 1.255, 14.951], [7.668, 9.321, 14.13], [9.278, 5.736, 14.425]]}, "structure_after_r2SCAN": {"cell_angstrom": [10.5, 10.5, 29.0], "elements": "Si O O Si Si O O O O Si O O O Si O Si O Si O O O O Si O Si Si Si Si O O Si O O O Si Si Si Si O O O O Si O O O Si O O O O O O O O Si O O O O O O O O O Si O Si O Si O Si O O O Hf O O Hf O Hf Hf Hf O O Hf Hf O Hf O O O Hf O Hf O O O O O Hf Hf O O Hf O Hf O O O O O O Hf Hf O O Hf O O O O O Hf O Hf O O O Hf O Hf O O O Hf Hf O O Hf O O O O Mg O Mg O O O Mg O O O Ga Mg Mg Mg O O Ga", "tags": "01111010111010101101110001110011001101001000010100111111110111100010000121221121212121122221121111212221221111211112212212112222221221121211212111111111111111111", "positions_angstrom": [[6.169, 8.598, 8.858], [1.62, -0.072, 12.38], [9.644, 3.077, 10.191], [-0.059, 10.001, 15.118], [6.202, 8.334, 14.42], [3.147, 6.063, 7.099], [10.384, 5.71, 10.897], [7.966, 6.501, 6.355], [5.648, 8.056, 10.254], [8.738, 8.554, 13.146], [3.98, 5.319, 18.573], [3.481, 0.656, 8.518], [6.95, 5.445, 10.952], [1.668, 5.991, 7.789], [5.517, 8.352, 12.956], [1.436, 3.488, 6.489], [2.65, 8.234, 13.647], [1.98, 1.385, 13.092], [7.749, 8.847, 9.049], [2.157, 4.881, 13.449], [4.981, 1.325, 10.519], [1.488, 7.57, 11.663], [9.06, 3.06, 6.835], [9.16, 4.525, 7.48], [2.323, 1.757, 8.706], [10.138, 2.71, 14.515], [5.642, 5.124, 11.738], [0.611, 7.045, 10.311], [2.502, 4.258, 5.476], [5.231, 5.897, 5.698], [8.924, 9.285, 10.101], [8.917, 3.024, 15.747], [0.892, 1.212, 9.228], [1.892, 6.64, 9.268], [4.805, 8.036, 11.566], [1.486, 4.95, 14.941], [6.396, 6.218, 6.842], [2.194, 8.942, 12.248], [6.425, 4.864, 7.78], [9.197, 1.808, 7.868], [8.712, 6.956, 13.273], [5.918, 7.503, 7.698], [6.14, 3.351, 7.203], [2.119, 2.193, 7.154], [5.834, 2.175, 8.272], [2.934, 2.869, 9.723], [3.899, 4.96, 6.126], [3.558, 9.019, 11.354], [10.445, 3.09, 5.895], [4.702, 3.563, 6.454], [6.524, 6.827, 14.97], [3.108, 2.126, 12.205], [0.865, 3.498, 15.277], [9.445, 3.948, 13.498], [4.382, 6.408, 11.76], [3.974, 2.544, 10.938], [4.786, 3.888, 11.199], [9.143, 0.386, 10.0], [7.493, 2.953, 6.32], [5.808, 4.898, 13.346], [8.413, 9.012, 11.645], [10.361, 8.488, 10.028], [8.888, 5.76, 16.161], [9.209, 6.753, 8.686], [0.376, 6.528, 6.868], [5.028, 0.92, 8.937], [10.156, 9.142, 13.738], [9.854, 1.72, 9.351], [5.696, 10.062, 8.437], [9.309, 6.097, 7.238], [1.32, 4.409, 7.849], [5.441, 5.62, 14.749], [7.147, 9.662, 21.606], [8.898, 8.337, 19.776], [1.893, 1.927, 23.372], [5.397, 3.298, 21.896], [5.398, 3.02, 19.703], [3.204, 8.089, 17.503], [3.649, 5.882, 22.999], [1.892, 8.403, 19.76], [1.897, 3.297, 21.898], [5.657, 10.121, 17.23], [8.896, 8.548, 21.899], [5.504, 0.501, 19.164], [5.4, 4.737, 23.422], [7.251, 1.717, 19.308], [0.103, 7.01, 19.404], [7.145, 7.136, 21.415], [0.149, 5.884, 22.999], [0.144, 7.136, 21.414], [8.897, 7.178, 23.372], [5.336, 7.909, 19.712], [1.812, 9.654, 17.919], [5.398, 9.987, 23.422], [2.117, 4.289, 18.053], [3.579, 0.211, 17.489], [1.686, 5.86, 19.21], [8.853, 3.088, 19.715], [1.894, 7.177, 23.374], [9.301, 9.313, 16.081], [1.896, 8.548, 21.9], [7.148, 5.883, 22.998], [3.642, 7.136, 21.416], [0.133, 0.434, 17.796], [0.147, 0.634, 22.996], [0.147, 9.661, 21.608], [0.149, 1.836, 19.284], [9.122, 5.868, 18.888], [1.948, 0.564, 19.454], [0.16, 8.183, 17.822], [0.143, 1.885, 21.412], [4.039, 6.431, 14.674], [2.286, 5.233, 16.32], [8.812, 4.298, 17.53], [7.19, 7.166, 19.217], [8.897, 9.986, 23.422], [3.64, 1.885, 21.413], [5.408, 4.136, 17.844], [0.148, 4.412, 21.609], [1.898, 9.986, 23.423], [0.196, 3.5, 17.959], [5.394, 1.928, 23.368], [2.003, 3.037, 19.762], [3.498, 7.133, 19.222], [1.9, 4.735, 23.424], [3.647, 0.634, 22.997], [8.894, 1.928, 23.368], [3.647, 4.412, 21.609], [5.394, 7.178, 23.37], [8.897, 3.299, 21.896], [7.172, 3.027, 17.684], [7.148, 0.635, 22.995], [3.646, 9.661, 21.609], [7.544, 0.54, 17.497], [5.466, 4.485, 15.888], [5.396, 8.549, 21.898], [3.699, 1.555, 19.266], [7.142, 1.888, 21.412], [6.733, 5.526, 18.269], [8.963, 9.683, 18.076], [8.898, 4.737, 23.422], [8.924, 0.564, 19.628], [7.148, 4.414, 21.606], [5.197, 8.987, 15.534], [10.064, 7.432, 16.073], [7.145, 8.572, 17.815], [3.285, 8.208, 15.494], [2.553, 1.198, 14.549], [5.596, 1.187, 16.029], [3.605, 2.849, 17.604], [3.702, 1.601, 15.939], [0.61, 2.31, 13.018], [0.455, 6.211, 14.799], [1.359, 9.486, 15.817], [2.957, 6.45, 13.098], [0.026, 3.858, 11.745], [7.398, 1.876, 16.015], [8.634, 5.315, 9.93], [10.085, 1.058, 14.887], [7.562, 9.156, 14.15], [9.172, 5.567, 14.3]]}, "run_times": ["melt and quench of 2 cells with the learned potential PET-MAD, 64 runs (161 atoms): 2,047 to 5,762 s each on 4 vCPUs (AMD EPYC, Intel Xeon).", "r²SCAN relaxation, 128 runs (161 atoms): 95 to 1,109 s each on 16 vCPUs (AMD EPYC, Intel Xeon).", "HSE06 single point, 4 runs (161 atoms): 437 to 727 s each on 16 vCPUs (AMD EPYC, Intel Xeon)."]}